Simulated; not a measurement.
{"formula": "Al2SbAs", "space_group": "P-4m2", "property": "phonon-limited carrier mobility", "of": {"carriers": "electrons"}, "method": {"name": "Iterated Boltzmann equation with all phonons and electron–phonon matrix elements in PBEsol at the structure given, dipoles and quadrupoles included, on bands that our own script fitted to HSE06's, without spin–orbit coupling", "program": "ABINIT 10.8.3, and our DFT code for HSE06's bands", "known_error": "It leaves out defects, dopants and two-phonon scattering, and in our tests on ten mobilities it gave 0.7 to 3.2 times the measured value, and typically 1.7 times."}, "notes": ["The mobility is the ordered model's. Order can split the bands' edges, and scattering by disorder is left out, so the disordered alloy's may be several times lower.", "The conductivity mass is the harmonic mean over three axes.", "Values without an axis are means over directions.", "The acoustic phonons' share is that of the resistivity's mean over directions, on the coarser mesh of wavevectors.", "The remaining notes are on the crystal's structure and ground state.", "Without spin–orbit coupling, a narrow gap in r²SCAN+rVV10 of a compound of Sb, Te, Hg or Tl can be too wide as well as too narrow.", "With spin–orbit coupling a gap in r²SCAN+rVV10 is usually too narrow, so it needn't be nearer the real one than the gap without."], "caution": "Some of these results are doubtful; see the notes after them.", "structure": {"cell": {"a": 4.177, "c": 5.92}, "sites": [["Al", "2g", 0, 0.5, 0.2692], ["Sb", "1a", 0, 0, 0], ["As", "1c", 0.5, 0.5, 0.5]], "relaxed_in": "r²SCAN+rVV10", "starting_structure": "an ordered model of a disordered alloy, made by putting other elements into a structure from the Materials Project or the Crystallography Open Database and relaxing it with the learned potential PET-OMat"}, "values": {"drift_mobility_300K_cm2_per_V_s": 1600, "drift_mobility_by_axis_300K_cm2_per_V_s": {"a": 1700, "c": 1600}, "weighted_mobility_300K_cm2_per_V_s": 150, "diffusion_coefficient_300K_cm2_per_s": 41, "momentum_relaxation_time_300K_fs": 210, "acoustic_branches_share_of_resistance_to_nearest_5_percent": 10, "conductivity_mass_300K_in_electron_masses": 0.22, "conductivity_mass_by_axis_300K_in_electron_masses": {"a": 0.21, "c": 0.25}, "density_of_states_mass_of_all_valleys_300K_in_electron_masses": 0.2, "effective_density_of_states_300K_1e19_per_cm3": 0.23, "modelled_seebeck_coefficient_at_1e18_per_cm3_300K_microvolt_per_K": -240, "modelled_highest_power_factor_300K_microwatt_per_cm_K2": 16, "electronic_permittivity": 9.4, "static_permittivity": 11.1, "highest_phonon_energy_meV": 46}, "ground_state": {"method": "r²SCAN+rVV10", "program": "our DFT code", "energy_above_hull_meV_per_atom": 37, "magnetic_order": "none"}, "notes_on_the_results": {"notes": ["The electrons lie in one valley at Γ. The band's next minimum is 0.21 eV further from the gap, in one valley at M.", "The permittivities are PBEsol's, with its gap widened by 0.72 eV, as much as HSE06 widens it between PBEsol's edges. 1/ε∞ − 1/ε₀, together with the polar phonons' energy, sets how strongly those of long wavelength scatter. At shorter wavelengths the scattering keeps more of PBEsol's own screening.", "The Seebeck coefficient and the power factor are from a model with these carriers alone, in which the conductivity is a power of the energy, fitted to the Boltzmann equation's solution. The power factor is the highest within the doping that the model covers, at about 2 × 10¹⁸ per cm³. The model leaves out scattering by dopants, screening by their carriers, and phonon drag. In our tests on 19 samples of seven crystals, within the doping that it covers, the model gave 0.3 to 1.4 times the measured Seebeck coefficients, and typically 0.8 times. It gave 1.2 to 6 times four measured power factors.", "With PBEsol's own bands (conductivity mass 0.17 mₑ) and electronic permittivity (10.9), the mobility would be about 1.9 times as high. With a third as many wavevectors for the carriers, the mobility is 6% higher.", "PBEsol's direct gap at the edge is only 0.61 eV, so it mixes the valence and conduction states too much, which tends to make the mobility too high."]}, "run_times": {"this_property": ["ABINIT, PBEsol search for band valleys with its ground state (4 atoms): 65 s on 32 vCPUs (Intel Xeon).", "ABINIT, PBEsol DFPT electron–phonon coupling with its ground state and iterative Boltzmann mobilities (4 atoms, 48-point q-mesh, k-meshes up to 90×90×52 near the band edge): 13 min on 60 vCPUs (AMD EPYC)."]}}